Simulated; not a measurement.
{"formula": "C7H5N", "space_group": "Pc", "property": "relaxed structure and formation energy", "method": {"name": "r²SCAN+rVV10", "program": "dft", "known_error": "On molecular and organic crystals with hydrogen in our tests, none with a Hubbard U, it put 14 formation energies 0.1 eV per atom below their measured enthalpies, and made volumes 5% too small, on average. Its competing phases and elements may have used any of our builds. Put on one zero, their energies agreed within 0.13 meV per atom in nine of ten, but about one magnetic run in fifty ended in another state."}, "notes": ["The hull is built from a list of measured and predicted phases of these elements, in the same method. Most of those were relaxed by a learned potential and then loosely by DFT, which in a few left the potential's cell as it was.", "The formation energy leaves out zero-point energy, which matters with so much hydrogen.", "The cohesive energy is relative to free atoms, and not to free molecules.", "An organic compound can lie far above the hull and still keep, since its bonds change only over high barriers.", "A label such as C1 counts that element's sites, in the structure's order.", "The formation energy is relative to graphite, H₂ molecules and N₂ molecules.", "Our list of phases has no other structure of this formula, so none was compared.", "In a crystal of molecules, the gap in r²SCAN+rVV10 was typically 35 to 45% narrower than by G₀W₀ in our tests."], "values": {"formation_energy_eV_per_atom": 0.205, "energy_above_hull_meV_per_atom": 366, "cohesive_energy_eV_per_atom": 5.21, "band_gap_eV": 3.65, "gap_is_direct": false, "least_direct_gap_eV": 3.77, "density_g_per_cm3": 1.31, "volume_Å3_per_atom": 10.07, "magnetic_order": "none", "dimensions_of_bonding": 0, "is_polar": true, "nearest_neighbours_Å": {"C–H": 1.08, "C–C": 1.21, "C–N": 1.33}, "neighbours": {"C1": "1 H at 1.08 Å and 1 C at 1.21 Å", "C2": "2 C at 1.21 and 1.42 Å (177° apart)", "C3": "3 C (2 at 1.40 and 1 at 1.42 Å)", "C4 and C7": "1 H at 1.09 Å, 1 N at 1.33 to 1.34 Å and 1 C at 1.39 to 1.40 Å (N–C–C 123 to 124°)", "C5 and C6": "1 H at 1.08 to 1.09 Å and 2 C at 1.39 to 1.40 Å (C–C–C 119°)", "H1, H2, H3, H4 and H5": "1 C at 1.08 to 1.09 Å", "N": "2 C at 1.33 and 1.34 Å (118° apart)"}, "lowest_mixture_of_other_formulas": [{"formula": "C", "share_of_atoms": 0.5}, {"formula": "NH3", "space_group": "P2_13", "share_of_atoms": 0.308, "formation_energy_eV_per_atom": -0.365, "structure_is_from": "the Materials Project"}, {"formula": "CH4", "space_group": "I-43m", "share_of_atoms": 0.192, "formation_energy_eV_per_atom": -0.258, "structure_is_from": "the Materials Project"}], "energy_above_that_mixture_meV_per_atom": 366}, "measured": ["Measured at 135 K: a = 3.829 Å, b = 6.033 Å, c = 12.139 Å and β = 96.23° (Thalladi et al., Crystal Growth & Design, 2007; COD 4504097). The relaxed volume is 6.1% smaller. In the measured cell, the relaxed fractional coordinates put every atom but H within 0.05 Å of its measured place, and every H within 0.32 Å. A measured place of H is often rough, above all where it was found with X-rays, which hardly see H and put it too near the atom that it is bonded to.", "Measured: volume 10.72 Å³/atom (135 K, diffraction)."], "structure": {"cell": {"a": 3.703, "b": 5.894, "c": 12.044, "beta": 95.31}, "sites": [["C", "2a", 0, 0.0143, 0], ["C", "2a", 0.1527, 0.1219, 0.5629], ["C", "2a", 0.3242, 0.2762, 0.6411], ["C", "2a", 0.3761, 0.2164, 0.7543], ["C", "2a", 0.4441, 0.4905, 0.6105], ["C", "2a", 0.6047, 0.3682, 0.1927], ["C", "2a", 0.6434, 0.4435, 0.3024], ["H", "2a", 0.2864, 0.0513, 0.7813], ["H", "2a", 0.4119, 0.4552, 0.024], ["H", "2a", 0.7017, 0.202, 0.1711], ["H", "2a", 0.7696, 0.337, 0.3687], ["H", "2a", 0.8536, 0.1363, 0.9468], ["N", "2a", 0.5318, 0.3518, 0.8329]], "relaxed_in": "r²SCAN+rVV10", "before_relaxation": {"source": "a measured one from the Crystallography Open Database", "space_group": "Pc", "cell": {"a": 3.829, "b": 6.033, "c": 12.139, "beta": 96.23}, "sites": [["C", "2a", 0, 0.0082, 0], ["C", "2a", 0.1481, 0.1243, 0.5616], ["C", "2a", 0.3212, 0.2777, 0.6396], ["C", "2a", 0.3799, 0.2204, 0.7521], ["C", "2a", 0.4348, 0.4865, 0.6083], ["C", "2a", 0.5976, 0.3745, 0.189], ["C", "2a", 0.6431, 0.4474, 0.2981], ["H", "2a", 0.2996, 0.0781, 0.7741], ["H", "2a", 0.3996, 0.4674, 0.0322], ["H", "2a", 0.6771, 0.2302, 0.1695], ["H", "2a", 0.7575, 0.3502, 0.3534], ["H", "2a", 0.8299, 0.0858, 0.9427], ["N", "2a", 0.5373, 0.3526, 0.8302]]}}, "notes_on_the_results": {"notes": ["DFT reaches this structure both by itself and after a learned potential has taken the relaxation's first steps. No distortion of lower symmetry was looked for, except any that an order of spins or orbitals brings, so the crystal may be unstable against one.", "Its volume ends 6% smaller than in the measured structure from which it began. The calculation leaves out thermal and zero-point expansion.", "The strongest bonds, judged by their lengths, form separate C₇H₅N groups, and the shortest contact between those is H–N at 2.15 Å. Between atoms other than H it is C–N at 3.22 Å.", "No moments survive from a start with parallel spins.", "The band gap is indirect, from a point near k = (0.13, 0.5, −0.01) to the zone-boundary point k = (0.5, 0.5, 0). The least direct gap lies at a point near k = (0.5, 0.42, 0). Here k is in the reciprocal axes of the conventional cell."]}, "run_times": {"relaxation_and_ground_state": ["The learned potential PET-MAD, first guess at the structure, which DFT may not use (26 atoms): 15 s on 4 vCPUs (Intel Xeon).", "r²SCAN+rVV10 single point, 2 runs (26 atoms, spin-polarised): 8 s (36 k-points) and 8 s (32 k-points) on 16 vCPUs (AMD EPYC).", "r²SCAN+rVV10 relaxation, 5 runs (26 atoms): from 8 s (36 k-points, 2 steps) to 16 s (36 k-points, 12 steps) on 16 vCPUs (AMD EPYC), summing to 59 s.", "r²SCAN+rVV10 single point with band energies, 3 runs (26 atoms, 36 k-points): from 6 s (bands at 10 k-points) to 11 s (bands at 93 k-points) on 16 vCPUs (AMD EPYC), summing to 25 s.", "Together these used 28 vCPU-minutes."]}}